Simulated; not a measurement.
{"formula": "Tl2Mg(SO4)2·6H2O", "space_group": "P2_1/c", "property": "effective masses", "method": {"name": "r²SCAN without spin–orbit coupling or phonons, as the bare bands' conductivity masses, averaged over each edge's carriers at 300 K", "program": "The DFT code and BoltzTraP2 26.3.1"}, "notes": ["A carrier's mass is the harmonic mean over directions.", "The distance to the next band is the least at one k-point, among the states within 0.1 eV of the edge.", "Spin–orbit coupling on its heavy atoms can change the masses markedly.", "Coordinates of k are in the reciprocal axes of the conventional cell.", "The remaining notes are on the crystal's structure and ground state.", "The gap in r²SCAN is typically 20 to 30% too narrow, by our tests.", "With spin–orbit coupling a gap in r²SCAN is usually too narrow, so it needn't be nearer the real one than the gap without."], "caution": "Some of these results are doubtful; see the notes after them.", "structure": {"cell": {"a": 6.206, "b": 12.352, "c": 9.184, "beta": 105.94}, "sites": [["Tl", "4e", 0.3475, 0.1498, 0.6313], ["Mg", "2a", 0, 0, 0], ["H", "4e", 0.007, 0.6888, 0.6458], ["H", "4e", 0.0716, 0.5985, 0.7701], ["H", "4e", 0.0906, 0.1249, 0.2469], ["H", "4e", 0.3215, 0.0913, 0.2182], ["H", "4e", 0.3273, 0.6441, 0.5242], ["H", "4e", 0.3426, 0.5596, 0.4018], ["S", "4e", 0.2676, 0.6346, 0.0927], ["O", "4e", 0.021, 0.1129, 0.8336], ["O", "4e", 0.0544, 0.6738, 0.1189], ["O", "4e", 0.1637, 0.1076, 0.1682], ["O", "4e", 0.2219, 0.5695, 0.9525], ["O", "4e", 0.2968, 0.5681, 0.4949], ["O", "4e", 0.389, 0.5652, 0.222], ["O", "4e", 0.4126, 0.7283, 0.0831]], "relaxed_in": "r²SCAN", "starting_structure": "a calculated one from the Materials Project"}, "values": {"electron_mass_mₑ": 1.0, "electron_masses_by_direction_mₑ": {"at 4° from a": 0.68, "at 4° from the normal to the ab plane": 0.95, "along b": 2.1}, "electron_density_of_states_mass_mₑ": 1.1, "effective_density_of_conduction_states_at_300_K_per_cm3": 2.8e+19, "conduction_bottom_at": "zone-boundary point k = (0.5, 0, 0)", "distance_to_the_next_conduction_band_eV": 0.04, "hole_mass_mₑ": 6.7, "hole_masses_by_direction_mₑ": {"at 19° from the normal to the ab plane": 5.1, "along b": 7.9, "at 19° from a": 7.9}, "hole_density_of_states_mass_mₑ": 7.7, "effective_density_of_valence_states_at_300_K_per_cm3": 5.3e+20, "valence_top_at": "near k = (0.38, 0, 0)", "distance_to_the_next_valence_band_eV": 0.0}, "ground_state": {"method": "r²SCAN", "program": "dft", "energy_above_hull_meV_per_atom": 0, "magnetic_order": "none"}, "notes_on_the_results": {"notes": ["The remaining notes are on the crystal's structure and ground state.", "The ground state's band edges weren't searched for again with spin–orbit coupling, so its gap with that may be too wide."], "on_the_method": {"known_error": "We have no test on bands as narrow as its holes', whose masses depend strongly on the functional, and whose real carriers often hop as small polarons."}}, "run_times": {"this_property": ["r²SCAN single point with band energies, 7 runs (62 atoms, 12 k-points): from 8 s (bands at 1 k-point) to 87 s (bands at 320 k-points) on 16 vCPUs (AMD EPYC), summing to 4.6 min.", "BoltzTraP2, band interpolation and Boltzmann transport (62 atoms, 16 bands, 513 irreducible k-points): 17 s on 4 vCPUs (AMD EPYC).", "Together these used 74 vCPU-minutes."]}}